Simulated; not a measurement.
{"formula": "Ti6Be23", "space_group": "Fm-3m", "property": "electric field gradients and quadrupole couplings", "method": {"name": "r²SCAN", "program": "dft", "known_error": "In our tests on 74 crystals, none a known magnet or with a U, 83 quadrupole couplings lay typically 10% from the measured ones, but small ones can be far off, and in four salts with nearly degenerate d orbitals Fe's Mössbauer splittings were mostly 1.6 to 3 times too large."}, "notes": ["The gradients are for atoms at rest. Vzz is the tensor's principal value of largest size. A coupling is the size of eQVzz/h, for the isotope's tabulated quadrupole moment Q (Stone, IAEA, INDC(NDS)-0833, 2021). A site's number counts its element's sites in the structure's order.", "The gradients are those of the magnetic state, whose order, uneven filling of the orbitals or slight distortion can give a site a gradient or an asymmetry that the structure's symmetry forbids. Where it makes a site's atoms differ, the largest is given. An NQR line leaves out the hyperfine field of that order, which would split it."], "caution": "The crystal's structure or ground state is in some doubt; see the notes after the results.", "values": {"sites": {"Ti": {"Vzz_1e21_V_per_m2": 3.67, "asymmetry": 0.0, "Vzz_axis": "along ⟨100⟩", "isotope": "49Ti", "quadrupole_coupling_size_MHz": 21.9, "highest_NQR_line_MHz": 4.7}, "Be1": {"Vzz_1e21_V_per_m2": 0.0}, "Be2": {"Vzz_1e21_V_per_m2": -0.22, "asymmetry": 0.72, "isotope": "9Be", "quadrupole_coupling_size_MHz": 0.276, "highest_NQR_line_MHz": 0.15}, "Be3": {"Vzz_1e21_V_per_m2": 0.0}, "Be4": {"Vzz_1e21_V_per_m2": -0.08, "asymmetry": 0.0, "isotope": "9Be", "quadrupole_coupling_size_MHz": 0.108, "highest_NQR_line_MHz": 0.054}}}, "structure": {"cell": {"a": 10.421}, "sites": [["Ti", "24e", 0.3036, 0, 0], ["Be", "4a", 0, 0, 0], ["Be", "24d", 0, 0.25, 0.25], ["Be", "32f", 0.124, 0.124, 0.124], ["Be", "32f", 0.3251, 0.3251, 0.3251]], "relaxed_in": "r²SCAN", "starting_structure": "a calculated one from the Alexandria database"}, "ground_state": {"method": "r²SCAN", "program": "dft", "energy_above_hull_meV_per_atom": 7, "magnetic_order": "ferromagnetic"}, "notes_on_the_results": {"notes": ["Among the atoms of Ti, Vzz lies along 3 different directions.", "At Be3, Vzz is under 0.005 in size, and is counted as zero.", "At Be2 and Be4, a coarser mesh of k-points may change the gradient by up to a quarter, or by 0.04 × 10²¹ V/m² where it is small.", "The remaining notes are on the crystal's structure and ground state.", "DFT often gives a metal weak moments that the real one lacks, so this one's may not be real."]}, "run_times": {"this_property": ["r²SCAN single point with electric field gradients, 2 runs (29 atoms, spin-polarised): 6 s (6×6×6 k-mesh) and 8 s (7×7×7 k-mesh) on 16 vCPUs (AMD EPYC)."]}}